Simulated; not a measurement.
{"formula": "YAgGe2S6", "space_group": "C2/c", "property": "band gap under pressure", "method": {"name": "r²SCAN, from cells of slightly less and more volume with the shape and atoms relaxed, at 0 K", "program": "dft", "known_error": "In our tests of r²SCAN on nine mostly stiff crystals without moments, the gap's dE/d ln V was on average 1.0 eV from the measured one and its dE/dP 7 meV per GPa, though a soft crystal's error per GPa can be many times that."}, "notes": ["The remaining notes are on the crystal's structure and ground state.", "r²SCAN puts Cu's and Ag's filled d levels too high, so such a compound's gap is typically 0.6 to 1.1 eV too narrow, and can close."], "caution": "Some of these results are doubtful; see the notes after them.", "values": {"gap_slope_with_pressure_meV_per_GPa": null, "gap_slope_with_log_volume_eV": null, "least_direct_gap_slope_with_log_volume_eV": null, "hydrostatic_bulk_modulus_GPa": 43.9}, "structure": {"cell": {"a": 12.681, "b": 11.615, "c": 6.563, "beta": 107.02}, "sites": [["Ag", "4e", 0, 0.2192, 0.25], ["Y", "4e", 0, 0.6219, 0.25], ["Ge", "8f", 0.2006, 0.0761, 0.7581], ["S", "8f", 0.1169, 0.4282, 0.1575], ["S", "8f", 0.1308, 0.07, 0.0356], ["S", "8f", 0.1374, 0.2418, 0.6096]], "relaxed_in": "r²SCAN", "starting_structure": "a calculated one from the Alexandria database"}, "ground_state": {"method": "r²SCAN", "program": "dft", "energy_above_hull_meV_per_atom": 56, "band_gap_eV": 1.81, "magnetic_order": "none"}, "notes_on_the_results": {"notes": ["With 2% less and more volume (steps of 0.02 in ln V), and the shape and atoms relaxed, the pressure changes by +0.93 and −0.82 GPa, which is a bulk modulus of 43.9 GPa. Each 1% of volume changes a by 0.29%, b by 0.47% and c by 0.38%, and the angles too.", "The r²SCAN gap changes by +1 meV when squeezed and by −27 meV when stretched. Those make no single slope. The squeezed side alone gives a dE/d ln V of −0.07 eV and the stretched side −1.37, and neither counts as a result.", "The least direct gap changes by −77 meV when squeezed and by +36 meV when stretched. Those make no single slope. The squeezed side alone gives a dE/d ln V of 3.85 eV and the stretched side 1.79, and neither counts as a result.", "Its elastic constants didn't settle whether the structure is mechanically stable, and these results are for it with its symmetry kept."]}, "run_times": {"this_property": ["r²SCAN relaxation in a fixed cell, 7 runs (20 atoms, 90 k-points): from 27 s (6 steps) to 79 s (7 steps) on 16 vCPUs (Intel Xeon), summing to 6.2 min.", "r²SCAN single point with band energies, 3 runs (20 atoms, 24 k-points): from 13 s (bands at 42 k-points) to 19 s (bands at 51 k-points) on 16 vCPUs (Intel Xeon), summing to 46 s.", "Together these used 1.9 vCPU-hours."]}}